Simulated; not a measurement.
{"conductor": "Re (hcp)", "boundary": "(10-16)[1-210] symmetric tilt boundary", "disorientation_deg": 35, "series": ["The resistance of grain boundaries in Re (hcp): symmetric tilt about [1-210]", "The resistance of the (10-16)[1-210] symmetric tilt boundary in hcp conductors"], "method": "Landauer transmission at zero bias between two semi-infinite perfect crystals, from plane-wave PAW DFT in our DFT code, in r²SCAN, PBEsol, LAK (the meta-GGA of Lebeda, Aschebrock and Kümmel) and PBEsol+SOC (with spin–orbit coupling), all on one structure. The junction's potential comes from a slab of 152 atoms, with about 15 Å or more of each crystal, k-points that span 38 Å or more, a Gaussian smearing of 0.1 eV and no search for lower electronic states. Each crystal's potential comes from a bulk run of its own. The plane waves fade out smoothly around 420 eV in r²SCAN, 330 eV in PBEsol, 570 eV in LAK and 330 eV in PBEsol+SOC. The conductance per area, G, is averaged over the electrons' energies at 300 K, with the atoms at rest, and is summed over 292 inequivalent k-points in r²SCAN, which the program refined. With G₁ and G₂ the perfect crystals' ballistic conductances, the specific resistance is 1/G − (1/G₁ + 1/G₂)/2, a formula that takes the arriving electrons' directions to be randomised. 1 fΩ m² is 10⁻¹⁵ Ω m². In r²SCAN, PBEsol, LAK and PBEsol+SOC we left out the program's second self-consistent run, at 300 K and on refined k-points.", "structure_found_by": "The clean boundary is flat, ordered and at 0 K. 8,083 trials on interatomic potentials, ranked by the learned potential PET-MAD, proposed its forms. r²SCAN relaxed the best in a periodic bicrystal, whose boundaries are about 12 Å apart, and this is the lowest that ended soundly, or the simplest that ties with it. It was then set between two perfect crystals at r²SCAN's lattice, which were held at the offset of that bicrystal's grains, and r²SCAN relaxed the 24 Å between them again, in a slab with about 7 Å or more of each.", "tests": "On 15 ordered grain boundaries in 11 conductors, 25 Å of each crystal in the slab changed the resistance by at most 0.5%. Relaxing a region about 10 Å thicker around each of those boundaries changed its resistance by at most 2%. As a second code, SIESTA with TBtrans repeated 200 of our smaller ordered boundaries in PBEsol, on the same structures and by the same formula. Of those, 95 had a guest, and 183 were drawn at random. It gave no result on 2 more. Our DFT code's whole resistance differed from SIESTA's by a median 1.3%, and by at most 20%.", "lab_check": "This method missed its lab check. As a share of what measured polycrystals show for each boundary crossed, which is itself uncertain by up to twofold, the median resistance of clean coincidence boundaries was about 90% in Al, 20% in Cu and 20% in Ni. Against less certain measurements it was about 50% in Au and 80% in Mo. Aluminium's coherent twin resisted 9 times as much as in its one measurement, in each of two programs. Earlier studies by this method missed too, as real boundaries in bulk metals resisted more than the calculated ones.", "doubts": ["Some of these results are doubtful; see the notes after them."], "results": {"r²SCAN": {"specific_resistance_fOhm_m2": 1.26, "conductance_per_fOhm_m2": 0.5162, "perfect_crystal's_ballistic_conductance_per_fOhm_m2": 1.47, "percent_of_channels_reflected": 64.9, "program's_estimate_of_the_k_sum's_error_in_the_conductance_percent": 0.9}, "PBEsol": {"specific_resistance_fOhm_m2": 1.19, "conductance_per_fOhm_m2": 0.5375, "perfect_crystal's_ballistic_conductance_per_fOhm_m2": 1.49, "percent_of_channels_reflected": 63.9, "program's_estimate_of_the_k_sum's_error_in_the_conductance_percent": 0.8}, "LAK": {"specific_resistance_fOhm_m2": 1.41, "conductance_per_fOhm_m2": 0.4717, "perfect_crystal's_ballistic_conductance_per_fOhm_m2": 1.41, "percent_of_channels_reflected": 66.7, "program's_estimate_of_the_k_sum's_error_in_the_conductance_percent": 0.8}, "PBEsol+SOC": {"specific_resistance_fOhm_m2": 1.59, "conductance_per_fOhm_m2": 0.3909, "perfect_crystal's_ballistic_conductance_per_fOhm_m2": 1.04, "percent_of_channels_reflected": 62.3, "program's_estimate_of_the_k_sum's_error_in_the_conductance_percent": 0.8}}, "range_across_methods_as_percent_of_their_mean": 29.6, "resistivity_that_one_such_boundary_across_a_line_every_10_nm_would_add_uOhm_cm": {"r²SCAN": 12.6, "PBEsol": 11.9, "LAK": 14.1, "PBEsol+SOC": 15.9}, "copper_calculated_likewise": {"boundary": "Σ5 (210)[001] symmetric tilt boundary", "specific_resistance_fOhm_m2": {"r²SCAN": 0.142, "PBEsol": 0.14, "LAK": 0.146}, "this_boundary's_over_that": {"r²SCAN": 8.9, "PBEsol": 8.5, "LAK": 9.7}}, "the_boundary": {"about": "In r²SCAN, for the clean boundary in the periodic bicrystal. A bond joins atoms within 3.32 Å. An atom is disturbed if its neighbours lie, as a root mean square, over a tenth of the shortest bond from their places in either grain. The grains are distorted even in their middles, so the bicrystal's two boundaries interact. ", "lattice_constants_A": [2.758, 2.758, 4.462], "energy_J_m2": 1.602, "excess_volume_A3_per_A2": 0.12, "repeat's_area_A2": 41.4, "the_boundary's_plane_is": "no mirror or glide plane", "disturbed_atoms_per_nm2": 58.0, "net_bonds_missing_per_nm2": 7.2, "shortest_distances_A": {"bicrystal": {"Re–Re": 2.55}, "bulk": {"Re–Re": 2.74}}}, "its_electrons": {"method": "r²SCAN", "percent_reflected_at_0.15_eV_below_the_Fermi_level_at_it_and_0.15_eV_above": [64, 65, 66], "least_and_most_Bader_charge_e": {"between_the_crystals": {"Re": [-0.1, 0.04]}, "in_the_lower_crystal": {"Re": 0.0}}}, "structure": {"repeat_in_the_plane_A": [[2.7583, 0.0, 0.0], [0.0, 15.0108, 0.0]], "lower_crystal": {"fills_the_heights_below_A": -0.072, "vectors_A": [[-2.7583, 0.0, 0.0], [0.0, -15.0108, 0.0], [1.3791, 2.2808, 0.71]], "atoms_A": [["Re", 0.0, 7.209, 8.33], ["Re", 1.379, 8.632, 6.436]]}, "atoms_between_A": [["Re", 0.0, 3.114, 0.043], ["Re", 1.379, 12.151, 0.506], ["Re", 1.379, 5.394, 0.739], ["Re", 0.0, 14.43, 1.212], ["Re", 0.0, 7.679, 1.453], ["Re", 1.379, 1.676, 1.968], ["Re", 1.379, 9.972, 2.178], ["Re", 0.0, 3.955, 2.644], ["Re", 0.0, 12.246, 2.907], ["Re", 1.379, 6.235, 3.326], ["Re", 1.379, 14.503, 3.633], ["Re", 0.0, 8.541, 4.026], ["Re", 0.0, 1.762, 4.359], ["Re", 1.379, 10.841, 4.755], ["Re", 1.379, 4.034, 4.993], ["Re", 0.0, 13.092, 5.555], ["Re", 0.0, 6.344, 5.663], ["Re", 1.379, 8.643, 6.364], ["Re", 1.379, 0.344, 6.233], ["Re", 0.0, 2.602, 7.011], ["Re", 0.0, 10.876, 7.176], ["Re", 1.379, 4.895, 7.511], ["Re", 0.0, 7.275, 8.141], ["Re", 1.379, 13.162, 7.981], ["Re", 0.0, 0.426, 8.635], ["Re", 1.379, 9.453, 9.054], ["Re", 1.379, 2.86, 9.421], ["Re", 0.0, 5.27, 9.756], ["Re", 0.0, 11.625, 9.777], ["Re", 0.0, 7.899, 10.755], ["Re", 1.379, 13.908, 10.715], ["Re", 0.0, 1.211, 11.075], ["Re", 0.0, 3.697, 11.838], ["Re", 1.379, 5.971, 11.983], ["Re", 1.379, 9.769, 12.064], ["Re", 0.0, 12.107, 12.31], ["Re", 0.0, 14.63, 13.205], ["Re", 1.379, 1.917, 13.27], ["Re", 0.0, 7.709, 13.529], ["Re", 1.379, 5.001, 14.324], ["Re", 0.0, 10.428, 14.395], ["Re", 1.379, 12.709, 14.551], ["Re", 0.0, 2.779, 15.323], ["Re", 1.379, 8.618, 15.701], ["Re", 1.379, 0.38, 15.581], ["Re", 0.0, 6.392, 16.135], ["Re", 0.0, 13.29, 16.723], ["Re", 1.379, 10.957, 16.941], ["Re", 1.379, 4.247, 17.053], ["Re", 0.0, 8.689, 17.959], ["Re", 0.0, 1.871, 17.682], ["Re", 1.379, 14.693, 18.412], ["Re", 1.379, 6.404, 18.62], ["Re", 0.0, 12.328, 19.116], ["Re", 0.0, 4.099, 19.368], ["Re", 1.379, 10.099, 19.762], ["Re", 1.379, 1.847, 20.106], ["Re", 0.0, 7.821, 20.527], ["Re", 0.0, 14.542, 20.768], ["Re", 1.379, 5.531, 21.218], ["Re", 1.379, 12.279, 21.483], ["Re", 0.0, 3.253, 21.94], ["Re", 0.0, 9.993, 22.155], ["Re", 1.379, 0.963, 22.652], ["Re", 1.379, 7.714, 22.909], ["Re", 0.0, 13.696, 23.36], ["Re", 0.0, 5.44, 23.629], ["Re", 1.379, 11.42, 24.09]], "upper_crystal": {"fills_the_heights_above_A": 24.194, "vectors_A": [[2.7583, 0.0, 0.0], [0.0, 15.0108, 0.0], [-1.3791, -2.2808, 0.71]], "atoms_A": [["Re", 2.758, 7.802, 20.526], ["Re", 1.379, 6.379, 18.632]]}}, "notes_on_the_results": {"doubts": ["The bicrystal in which it was searched was distorted even in its grains' middles, so thicker grains may have another form.", "An atom moved by 0.2 Å in the last relaxation, so this form differs from the bicrystal's.", "In the transmission's longer slab r²SCAN leaves a force of 0.18 eV/Å on a relaxed atom."]}, "run_times": ["r²SCAN relaxation between two leads, in our DFT code (108 atoms): 17 s on one H100.", "r²SCAN transmission in our DFT code (152 atoms): 107 s on one H100.", "PBEsol transmission in our DFT code (152 atoms): 146 s on one H100.", "LAK transmission in our DFT code (152 atoms): 175 s on one H100.", "PBEsol+SOC transmission in our DFT code (152 atoms): 978 s on one H100."]}